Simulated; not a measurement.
{"series": "A molecule breaks one of a surface atom's bonds (the etchant: Cl₂; the proton's relay: none; the atom's end groups: F₃; the atom's bonds to the solid: 1; the earlier steps: 1 × HF; the kind of bond: one to the solid)", "what_changes": "the surface and its site", "about": "These values are gathered from the members' own records, and the series may have further members that aren't given here. A pair of members is compared in the methods that have both. The methods disagree on it if two put it in opposite orders, each by more than any stated margin, and it's otherwise too close to tell if one is within that margin. Signs are counted likewise. A percentage is null where the mean size is within the margin. Agreement between methods doesn't show that they're right.", "quantities": [{"quantity": "the barrier from the lowest earlier minimum on the surface to the saddle, in eV", "methods_and_checks": ["Plane-wave PAW DFT on slabs in VASP 6.6.1, with no zero-point terms. A learned potential proposed the structures, r²SCAN+rVV10 converged them, and any other method is a single point on those. Where 17 saddles from the same search were set against experiments, mostly for small molecules on silicon and metals, r²SCAN+rVV10's energy from the gas was off by 0.38 eV on average (70% of their mean size), and too low in 16. Against seven measured activation energies of eliminations from silanes, halodisilanes and germanes in the gas, r²SCAN+rVV10 with zero-point terms was off by 0.18 eV on average (8%), and missed our mark on the changes between like reactions (0.28 eV off, or about 100% of their mean size). On those molecules ωB97M-V (7%) and CCSD(T) (5%) met our marks. The highest step of one atom's removal didn't predict the measured activation energies of eight whole etches of Si and SiO₂, and missed our mark. Three of those, all by halogens or their atoms, had a stage for which no path to a stable product was found, and the other five were off by 0.8 eV on average (about 80%). These checks, and any counts of repeated searches, are from calculations in our DFT code, another code. The quickest 26 of 28 steps that were searched afresh in both codes had the same sort of outcome, though in one a search found only a part of the path. Their r²SCAN+rVV10 barriers and other energies differed by a mean 0.018 eV (under 2%), and by at most 0.05 eV but for two reaction energies (0.13 and 0.28 eV), whose searches probably found different products. The other 2 weren't compared. RPBE has no dispersion term, so can put a state that dispersion binds, as it does a large adsorbed molecule, far too high. The methods' agreement is therefore also counted without it. A value “on a cluster” is a hybrid's on the slab, corrected to the named method on a cluster that is cut from it, and so isn't independent of that hybrid's."], "members": [{"member": "amorphous SiO₂ with 4.1 OH per nm²; site 2; (*O)SiF₃; bond to *O (a back bond)", "note": "Its own record lists a doubt.", "r²SCAN+rVV10": 3.37, "CCSD(T) on a cluster": 3.98, "HSE06-D3(BJ)": 3.74, "rev-vdW-DF2": 3.16, "RPBE": 3.76, "ωB97M-V on a cluster": 3.85}, {"member": "α-quartz SiO₂(0001) with 9.7 geminal silanols per nm²; site 1; (*O)SiF₃; bond to *O (a back bond)", "note": "Its own record lists a doubt.", "r²SCAN+rVV10": 2.92, "CCSD(T) on a cluster": 3.58, "HSE06-D3(BJ)": 3.29, "rev-vdW-DF2": 2.75, "RPBE": 3.28, "ωB97M-V on a cluster": 3.65}], "agreement": {"margin": 0.03, "all methods but CCSD(T) on a cluster and RPBE and ωB97M-V on a cluster": {"on_each_member's_sign": {"agree": 2, "disagree": 0}, "on_each_pair's_order": {"agree": 1, "disagree": 0}}, "all methods": {"on_each_member's_sign": {"agree": 2, "disagree": 0}, "on_each_pair's_order": {"agree": 1, "disagree": 0}}, "HSE06-D3(BJ) against r²SCAN+rVV10": {"on_each_member's_sign": {"agree": 2, "disagree": 0}, "on_each_pair's_order": {"agree": 1, "disagree": 0}, "mean_difference": 0.37, "mean_absolute_difference_as_percent_of_the_mean_size": 11.8, "mean_absolute_difference_in_changes_between_members_as_percent_of_their_mean_size": 0.0}, "rev-vdW-DF2 against r²SCAN+rVV10": {"on_each_member's_sign": {"agree": 2, "disagree": 0}, "on_each_pair's_order": {"agree": 1, "disagree": 0}, "mean_difference": -0.19, "mean_absolute_difference_as_percent_of_the_mean_size": 6.0, "mean_absolute_difference_in_changes_between_members_as_percent_of_their_mean_size": 8.9}, "CCSD(T) on a cluster against r²SCAN+rVV10": {"on_each_member's_sign": {"agree": 2, "disagree": 0}, "on_each_pair's_order": {"agree": 1, "disagree": 0}, "mean_difference": 0.635, "mean_absolute_difference_as_percent_of_the_mean_size": 20.2, "mean_absolute_difference_in_changes_between_members_as_percent_of_their_mean_size": 11.1}, "RPBE against r²SCAN+rVV10": {"on_each_member's_sign": {"agree": 2, "disagree": 0}, "on_each_pair's_order": {"agree": 1, "disagree": 0}, "mean_difference": 0.375, "mean_absolute_difference_as_percent_of_the_mean_size": 11.9, "mean_absolute_difference_in_changes_between_members_as_percent_of_their_mean_size": 6.7}, "ωB97M-V on a cluster against r²SCAN+rVV10": {"on_each_member's_sign": {"agree": 2, "disagree": 0}, "on_each_pair's_order": {"agree": 1, "disagree": 0}, "mean_difference": 0.605, "mean_absolute_difference_as_percent_of_the_mean_size": 19.2, "mean_absolute_difference_in_changes_between_members_as_percent_of_their_mean_size": 55.6}}}, {"quantity": "the largest rise on the whole way from the reactants to the products, any desorption included, in eV", "methods_and_checks": ["Plane-wave PAW DFT on slabs in VASP 6.6.1, with no zero-point terms. A learned potential proposed the structures, r²SCAN+rVV10 converged them, and any other method is a single point on those. Where 17 saddles from the same search were set against experiments, mostly for small molecules on silicon and metals, r²SCAN+rVV10's energy from the gas was off by 0.38 eV on average (70% of their mean size), and too low in 16. Against seven measured activation energies of eliminations from silanes, halodisilanes and germanes in the gas, r²SCAN+rVV10 with zero-point terms was off by 0.18 eV on average (8%), and missed our mark on the changes between like reactions (0.28 eV off, or about 100% of their mean size). On those molecules ωB97M-V (7%) and CCSD(T) (5%) met our marks. The highest step of one atom's removal didn't predict the measured activation energies of eight whole etches of Si and SiO₂, and missed our mark. Three of those, all by halogens or their atoms, had a stage for which no path to a stable product was found, and the other five were off by 0.8 eV on average (about 80%). These checks, and any counts of repeated searches, are from calculations in our DFT code, another code. The quickest 26 of 28 steps that were searched afresh in both codes had the same sort of outcome, though in one a search found only a part of the path. Their r²SCAN+rVV10 barriers and other energies differed by a mean 0.018 eV (under 2%), and by at most 0.05 eV but for two reaction energies (0.13 and 0.28 eV), whose searches probably found different products. The other 2 weren't compared. RPBE has no dispersion term, so can put a state that dispersion binds, as it does a large adsorbed molecule, far too high. The methods' agreement is therefore also counted without it. A value “on a cluster” is a hybrid's on the slab, corrected to the named method on a cluster that is cut from it, and so isn't independent of that hybrid's."], "members": [{"member": "amorphous SiO₂ with 4.1 OH per nm²; site 2; (*O)SiF₃; bond to *O (a back bond)", "note": "Its own record lists a doubt.", "r²SCAN+rVV10": 3.37, "CCSD(T) on a cluster": 3.98, "HSE06-D3(BJ)": 3.74, "rev-vdW-DF2": 3.16, "RPBE": 3.8, "ωB97M-V on a cluster": 3.85}, {"member": "α-quartz SiO₂(0001) with 9.7 geminal silanols per nm²; site 1; (*O)SiF₃; bond to *O (a back bond)", "note": "Its own record lists a doubt.", "r²SCAN+rVV10": 2.92, "CCSD(T) on a cluster": 3.58, "HSE06-D3(BJ)": 3.29, "rev-vdW-DF2": 2.75, "RPBE": 3.39, "ωB97M-V on a cluster": 3.65}], "agreement": {"margin": 0.03, "all methods but CCSD(T) on a cluster and RPBE and ωB97M-V on a cluster": {"on_each_member's_sign": {"agree": 2, "disagree": 0}, "on_each_pair's_order": {"agree": 1, "disagree": 0}}, "all methods": {"on_each_member's_sign": {"agree": 2, "disagree": 0}, "on_each_pair's_order": {"agree": 1, "disagree": 0}}, "HSE06-D3(BJ) against r²SCAN+rVV10": {"on_each_member's_sign": {"agree": 2, "disagree": 0}, "on_each_pair's_order": {"agree": 1, "disagree": 0}, "mean_difference": 0.37, "mean_absolute_difference_as_percent_of_the_mean_size": 11.8, "mean_absolute_difference_in_changes_between_members_as_percent_of_their_mean_size": 0.0}, "rev-vdW-DF2 against r²SCAN+rVV10": {"on_each_member's_sign": {"agree": 2, "disagree": 0}, "on_each_pair's_order": {"agree": 1, "disagree": 0}, "mean_difference": -0.19, "mean_absolute_difference_as_percent_of_the_mean_size": 6.0, "mean_absolute_difference_in_changes_between_members_as_percent_of_their_mean_size": 8.9}, "CCSD(T) on a cluster against r²SCAN+rVV10": {"on_each_member's_sign": {"agree": 2, "disagree": 0}, "on_each_pair's_order": {"agree": 1, "disagree": 0}, "mean_difference": 0.635, "mean_absolute_difference_as_percent_of_the_mean_size": 20.2, "mean_absolute_difference_in_changes_between_members_as_percent_of_their_mean_size": 11.1}, "RPBE against r²SCAN+rVV10": {"on_each_member's_sign": {"agree": 2, "disagree": 0}, "on_each_pair's_order": {"agree": 1, "disagree": 0}, "mean_difference": 0.45, "mean_absolute_difference_as_percent_of_the_mean_size": 14.3, "mean_absolute_difference_in_changes_between_members_as_percent_of_their_mean_size": 8.9}, "ωB97M-V on a cluster against r²SCAN+rVV10": {"on_each_member's_sign": {"agree": 2, "disagree": 0}, "on_each_pair's_order": {"agree": 1, "disagree": 0}, "mean_difference": 0.605, "mean_absolute_difference_as_percent_of_the_mean_size": 19.2, "mean_absolute_difference_in_changes_between_members_as_percent_of_their_mean_size": 55.6}}}, {"quantity": "the saddle's energy from the gas, in eV", "methods_and_checks": ["Plane-wave PAW DFT on slabs in VASP 6.6.1, with no zero-point terms. A learned potential proposed the structures, r²SCAN+rVV10 converged them, and any other method is a single point on those. Where 17 saddles from the same search were set against experiments, mostly for small molecules on silicon and metals, r²SCAN+rVV10's energy from the gas was off by 0.38 eV on average (70% of their mean size), and too low in 16. Against seven measured activation energies of eliminations from silanes, halodisilanes and germanes in the gas, r²SCAN+rVV10 with zero-point terms was off by 0.18 eV on average (8%), and missed our mark on the changes between like reactions (0.28 eV off, or about 100% of their mean size). On those molecules ωB97M-V (7%) and CCSD(T) (5%) met our marks. The highest step of one atom's removal didn't predict the measured activation energies of eight whole etches of Si and SiO₂, and missed our mark. Three of those, all by halogens or their atoms, had a stage for which no path to a stable product was found, and the other five were off by 0.8 eV on average (about 80%). These checks, and any counts of repeated searches, are from calculations in our DFT code, another code. The quickest 26 of 28 steps that were searched afresh in both codes had the same sort of outcome, though in one a search found only a part of the path. Their r²SCAN+rVV10 barriers and other energies differed by a mean 0.018 eV (under 2%), and by at most 0.05 eV but for two reaction energies (0.13 and 0.28 eV), whose searches probably found different products. The other 2 weren't compared. RPBE has no dispersion term, so can put a state that dispersion binds, as it does a large adsorbed molecule, far too high. The methods' agreement is therefore also counted without it. A value “on a cluster” is a hybrid's on the slab, corrected to the named method on a cluster that is cut from it, and so isn't independent of that hybrid's."], "members": [{"member": "amorphous SiO₂ with 4.1 OH per nm²; site 2; (*O)SiF₃; bond to *O (a back bond)", "note": "Its own record lists a doubt.", "r²SCAN+rVV10": 2.95, "CCSD(T) on a cluster": 3.66, "HSE06-D3(BJ)": 3.39, "rev-vdW-DF2": 2.77, "RPBE": 3.8, "ωB97M-V on a cluster": 3.52}, {"member": "α-quartz SiO₂(0001) with 9.7 geminal silanols per nm²; site 1; (*O)SiF₃; bond to *O (a back bond)", "note": "Its own record lists a doubt.", "r²SCAN+rVV10": 2.71, "CCSD(T) on a cluster": 3.39, "HSE06-D3(BJ)": 3.08, "rev-vdW-DF2": 2.56, "RPBE": 3.39, "ωB97M-V on a cluster": 3.45}], "agreement": {"margin": 0.03, "all methods but CCSD(T) on a cluster and RPBE and ωB97M-V on a cluster": {"on_each_member's_sign": {"agree": 2, "disagree": 0}, "on_each_pair's_order": {"agree": 1, "disagree": 0}}, "all methods": {"on_each_member's_sign": {"agree": 2, "disagree": 0}, "on_each_pair's_order": {"agree": 1, "disagree": 0}}, "HSE06-D3(BJ) against r²SCAN+rVV10": {"on_each_member's_sign": {"agree": 2, "disagree": 0}, "on_each_pair's_order": {"agree": 1, "disagree": 0}, "mean_difference": 0.405, "mean_absolute_difference_as_percent_of_the_mean_size": 14.3, "mean_absolute_difference_in_changes_between_members_as_percent_of_their_mean_size": 29.2}, "rev-vdW-DF2 against r²SCAN+rVV10": {"on_each_member's_sign": {"agree": 2, "disagree": 0}, "on_each_pair's_order": {"agree": 1, "disagree": 0}, "mean_difference": -0.165, "mean_absolute_difference_as_percent_of_the_mean_size": 5.8, "mean_absolute_difference_in_changes_between_members_as_percent_of_their_mean_size": 12.5}, "CCSD(T) on a cluster against r²SCAN+rVV10": {"on_each_member's_sign": {"agree": 2, "disagree": 0}, "on_each_pair's_order": {"agree": 1, "disagree": 0}, "mean_difference": 0.695, "mean_absolute_difference_as_percent_of_the_mean_size": 24.6, "mean_absolute_difference_in_changes_between_members_as_percent_of_their_mean_size": 12.5}, "RPBE against r²SCAN+rVV10": {"on_each_member's_sign": {"agree": 2, "disagree": 0}, "on_each_pair's_order": {"agree": 1, "disagree": 0}, "mean_difference": 0.765, "mean_absolute_difference_as_percent_of_the_mean_size": 27.0, "mean_absolute_difference_in_changes_between_members_as_percent_of_their_mean_size": 70.8}, "ωB97M-V on a cluster against r²SCAN+rVV10": {"on_each_member's_sign": {"agree": 2, "disagree": 0}, "on_each_pair's_order": {"agree": 1, "disagree": 0}, "mean_difference": 0.655, "mean_absolute_difference_as_percent_of_the_mean_size": 23.1, "mean_absolute_difference_in_changes_between_members_as_percent_of_their_mean_size": 70.8}}}, {"quantity": "the adsorption energy, in eV", "methods_and_checks": ["Plane-wave PAW DFT on slabs in VASP 6.6.1, with no zero-point terms. A learned potential proposed the structures, r²SCAN+rVV10 converged them, and any other method is a single point on those. Where 17 saddles from the same search were set against experiments, mostly for small molecules on silicon and metals, r²SCAN+rVV10's energy from the gas was off by 0.38 eV on average (70% of their mean size), and too low in 16. Against seven measured activation energies of eliminations from silanes, halodisilanes and germanes in the gas, r²SCAN+rVV10 with zero-point terms was off by 0.18 eV on average (8%), and missed our mark on the changes between like reactions (0.28 eV off, or about 100% of their mean size). On those molecules ωB97M-V (7%) and CCSD(T) (5%) met our marks. The highest step of one atom's removal didn't predict the measured activation energies of eight whole etches of Si and SiO₂, and missed our mark. Three of those, all by halogens or their atoms, had a stage for which no path to a stable product was found, and the other five were off by 0.8 eV on average (about 80%). These checks, and any counts of repeated searches, are from calculations in our DFT code, another code. The quickest 26 of 28 steps that were searched afresh in both codes had the same sort of outcome, though in one a search found only a part of the path. Their r²SCAN+rVV10 barriers and other energies differed by a mean 0.018 eV (under 2%), and by at most 0.05 eV but for two reaction energies (0.13 and 0.28 eV), whose searches probably found different products. The other 2 weren't compared. RPBE has no dispersion term, so can put a state that dispersion binds, as it does a large adsorbed molecule, far too high. The methods' agreement is therefore also counted without it. A value “on a cluster” is a hybrid's on the slab, corrected to the named method on a cluster that is cut from it, and so isn't independent of that hybrid's."], "members": [{"member": "amorphous SiO₂ with 4.1 OH per nm²; site 2; (*O)SiF₃; bond to *O (a back bond)", "note": "Its own record lists a doubt.", "r²SCAN+rVV10": -0.42, "CCSD(T) on a cluster": -0.33, "HSE06-D3(BJ)": -0.35, "rev-vdW-DF2": -0.38, "RPBE": 0.04, "ωB97M-V on a cluster": -0.33}, {"member": "α-quartz SiO₂(0001) with 9.7 geminal silanols per nm²; site 1; (*O)SiF₃; bond to *O (a back bond)", "note": "Its own record lists a doubt.", "r²SCAN+rVV10": -0.22, "CCSD(T) on a cluster": -0.19, "HSE06-D3(BJ)": -0.21, "rev-vdW-DF2": -0.18, "RPBE": 0.1, "ωB97M-V on a cluster": -0.2}], "agreement": {"margin": 0.03, "all methods but CCSD(T) on a cluster and RPBE and ωB97M-V on a cluster": {"on_each_member's_sign": {"agree": 2, "disagree": 0}, "on_each_pair's_order": {"agree": 1, "disagree": 0}}, "all methods": {"on_each_member's_sign": {"agree": 0, "disagree": 2}, "on_each_pair's_order": {"agree": 1, "disagree": 0}}, "HSE06-D3(BJ) against r²SCAN+rVV10": {"on_each_member's_sign": {"agree": 2, "disagree": 0}, "on_each_pair's_order": {"agree": 1, "disagree": 0}, "mean_difference": 0.04, "mean_absolute_difference_as_percent_of_the_mean_size": 12.5, "mean_absolute_difference_in_changes_between_members_as_percent_of_their_mean_size": 30.0}, "rev-vdW-DF2 against r²SCAN+rVV10": {"on_each_member's_sign": {"agree": 2, "disagree": 0}, "on_each_pair's_order": {"agree": 1, "disagree": 0}, "mean_difference": 0.04, "mean_absolute_difference_as_percent_of_the_mean_size": 12.5, "mean_absolute_difference_in_changes_between_members_as_percent_of_their_mean_size": 0.0}, "CCSD(T) on a cluster against r²SCAN+rVV10": {"on_each_member's_sign": {"agree": 2, "disagree": 0}, "on_each_pair's_order": {"agree": 1, "disagree": 0}, "mean_difference": 0.06, "mean_absolute_difference_as_percent_of_the_mean_size": 18.7, "mean_absolute_difference_in_changes_between_members_as_percent_of_their_mean_size": 30.0}, "RPBE against r²SCAN+rVV10": {"on_each_member's_sign": {"agree": 0, "disagree": 2}, "on_each_pair's_order": {"agree": 1, "disagree": 0}, "mean_difference": 0.39, "mean_absolute_difference_as_percent_of_the_mean_size": 121.9, "mean_absolute_difference_in_changes_between_members_as_percent_of_their_mean_size": 70.0}, "ωB97M-V on a cluster against r²SCAN+rVV10": {"on_each_member's_sign": {"agree": 2, "disagree": 0}, "on_each_pair's_order": {"agree": 1, "disagree": 0}, "mean_difference": 0.055, "mean_absolute_difference_as_percent_of_the_mean_size": 17.2, "mean_absolute_difference_in_changes_between_members_as_percent_of_their_mean_size": 35.0}}}, {"quantity": "the reaction energy, in eV", "methods_and_checks": ["Plane-wave PAW DFT on slabs in VASP 6.6.1, with no zero-point terms. A learned potential proposed the structures, r²SCAN+rVV10 converged them, and any other method is a single point on those. Where 17 saddles from the same search were set against experiments, mostly for small molecules on silicon and metals, r²SCAN+rVV10's energy from the gas was off by 0.38 eV on average (70% of their mean size), and too low in 16. Against seven measured activation energies of eliminations from silanes, halodisilanes and germanes in the gas, r²SCAN+rVV10 with zero-point terms was off by 0.18 eV on average (8%), and missed our mark on the changes between like reactions (0.28 eV off, or about 100% of their mean size). On those molecules ωB97M-V (7%) and CCSD(T) (5%) met our marks. The highest step of one atom's removal didn't predict the measured activation energies of eight whole etches of Si and SiO₂, and missed our mark. Three of those, all by halogens or their atoms, had a stage for which no path to a stable product was found, and the other five were off by 0.8 eV on average (about 80%). These checks, and any counts of repeated searches, are from calculations in our DFT code, another code. The quickest 26 of 28 steps that were searched afresh in both codes had the same sort of outcome, though in one a search found only a part of the path. Their r²SCAN+rVV10 barriers and other energies differed by a mean 0.018 eV (under 2%), and by at most 0.05 eV but for two reaction energies (0.13 and 0.28 eV), whose searches probably found different products. The other 2 weren't compared. RPBE has no dispersion term, so can put a state that dispersion binds, as it does a large adsorbed molecule, far too high. The methods' agreement is therefore also counted without it. A value “on a cluster” is a hybrid's on the slab, corrected to the named method on a cluster that is cut from it, and so isn't independent of that hybrid's."], "members": [{"member": "amorphous SiO₂ with 4.1 OH per nm²; site 2; (*O)SiF₃; bond to *O (a back bond)", "note": "Its own record lists a doubt.", "r²SCAN+rVV10": 1.47, "CCSD(T) on a cluster": 1.6, "HSE06-D3(BJ)": 1.53, "rev-vdW-DF2": 1.36, "RPBE": 1.19, "ωB97M-V on a cluster": 1.55}, {"member": "α-quartz SiO₂(0001) with 9.7 geminal silanols per nm²; site 1; (*O)SiF₃; bond to *O (a back bond)", "note": "Its own record lists a doubt.", "r²SCAN+rVV10": 1.6, "CCSD(T) on a cluster": 1.66, "HSE06-D3(BJ)": 1.59, "rev-vdW-DF2": 1.45, "RPBE": 0.97, "ωB97M-V on a cluster": 1.6}], "agreement": {"margin": 0.03, "all methods but CCSD(T) on a cluster and RPBE and ωB97M-V on a cluster": {"on_each_member's_sign": {"agree": 2, "disagree": 0}, "on_each_pair's_order": {"agree": 1, "disagree": 0}}, "all methods": {"on_each_member's_sign": {"agree": 2, "disagree": 0}, "on_each_pair's_order": {"agree": 0, "disagree": 1}}, "HSE06-D3(BJ) against r²SCAN+rVV10": {"on_each_member's_sign": {"agree": 2, "disagree": 0}, "on_each_pair's_order": {"agree": 1, "disagree": 0}, "mean_difference": 0.025, "mean_absolute_difference_as_percent_of_the_mean_size": 2.3, "mean_absolute_difference_in_changes_between_members_as_percent_of_their_mean_size": 53.8}, "rev-vdW-DF2 against r²SCAN+rVV10": {"on_each_member's_sign": {"agree": 2, "disagree": 0}, "on_each_pair's_order": {"agree": 1, "disagree": 0}, "mean_difference": -0.13, "mean_absolute_difference_as_percent_of_the_mean_size": 8.5, "mean_absolute_difference_in_changes_between_members_as_percent_of_their_mean_size": 30.8}, "CCSD(T) on a cluster against r²SCAN+rVV10": {"on_each_member's_sign": {"agree": 2, "disagree": 0}, "on_each_pair's_order": {"agree": 1, "disagree": 0}, "mean_difference": 0.095, "mean_absolute_difference_as_percent_of_the_mean_size": 6.2, "mean_absolute_difference_in_changes_between_members_as_percent_of_their_mean_size": 53.8}, "RPBE against r²SCAN+rVV10": {"on_each_member's_sign": {"agree": 2, "disagree": 0}, "on_each_pair's_order": {"agree": 0, "disagree": 1}, "mean_difference": -0.455, "mean_absolute_difference_as_percent_of_the_mean_size": 29.6, "mean_absolute_difference_in_changes_between_members_as_percent_of_their_mean_size": 269.2}, "ωB97M-V on a cluster against r²SCAN+rVV10": {"on_each_member's_sign": {"agree": 2, "disagree": 0}, "on_each_pair's_order": {"agree": 1, "disagree": 0}, "mean_difference": 0.04, "mean_absolute_difference_as_percent_of_the_mean_size": 2.6, "mean_absolute_difference_in_changes_between_members_as_percent_of_their_mean_size": 61.5}}}]}